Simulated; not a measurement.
{"formula": "FePd8In2", "space_group": "Immm", "property": "orbital make-up of the electronic states", "method": {"name": "r²SCAN, with Löwdin's projections of the states", "program": "our DFT code", "known_error": "In our tests on 61 crystals, our DFT code and VASP agreed within 0.05 eV on a centre and 1 point on a share nine times in ten, but another choice of orbitals often changes a share by 10 to 60% of itself, and typically moves a centre by 0.1 eV, or by 0.3 for an early metal's d and 0.7 for a metal's p."}, "notes": ["Our DFT code projects the states on free atoms' orbitals, made orthogonal by Löwdin's method, and our own script averages over energy, so counts and shares are approximate.", "A shell's centre is the mean energy of the middle 80% of its filled states, over all its element's atoms, and its marks are the means around their 10% and 90% points. Its count includes its share of the bonds, so a formally empty shell has one too.", "Energies are from the Fermi level, and states are counted down to −12 eV, or −17 for In 5s and In 5p. A shell may have gaps between its marks, so its centre is a mean and needn't be a level. Weight in a distant band can pull a mark far out, and the centre too.", "Densities of states are of both spins, and are converged to about 5%, except beside narrow peaks and in dips. Those at the Fermi level are averaged over about 0.1 eV, so beside a steep edge they take in its tail.", "The rest of the states lies in shells that aren't named, such as most elements' outer s, or in no orbital, as between the atoms. Most metals' empty p shells aren't projected on, so their neighbours' counts and shares take in part of that weight.", "These states are calculated without spin–orbit coupling, which would split In 5p.", "The remaining notes are on the crystal's structure and ground state.", "r²SCAN puts the magnetic metals Cr, Fe and Co too low in energy beside many of their compounds, so one that has been made can seem unstable, most of all where that element is among its competing phases.", "r²SCAN can give a metal moments that are too large, or that the real one lacks, and can choose the wrong order."], "caution": "The crystal's structure or ground state is in some doubt; see the notes after the results.", "structure": {"cell": {"a": 3.99, "b": 7.593, "c": 11.86}, "sites": [["Fe", "2a", 0, 0, 0], ["Pd", "4h", 0, 0.2526, 0.5], ["Pd", "4j", 0.5, 0, 0.1631], ["Pd", "8l", 0, 0.2497, 0.1625], ["In", "4i", 0, 0, 0.3376]], "relaxed_in": "r²SCAN", "starting_structure": "a calculated one from the Alexandria database"}, "values": {"filled_shells": {"Fe 3d": {"electrons_per_atom": 6.3, "centre_eV": -4.05, "lower_mark_eV": -5.2, "upper_mark_eV": -1.2}, "Pd 4d": {"electrons_per_atom": 9.4, "centre_eV": -2.64, "lower_mark_eV": -4.5, "upper_mark_eV": -0.9}, "In 5s": {"electrons_per_atom": 1.2, "centre_eV": -5.87, "lower_mark_eV": -7.6, "upper_mark_eV": -1.3}, "In 5p": {"electrons_per_atom": 1.9, "centre_eV": -3.24, "lower_mark_eV": -5.5, "upper_mark_eV": -0.7}}, "states_at_the_fermi_level_per_eV_per_atom": 0.57, "mean_states_per_eV_per_atom_in_ranges_from_the_fermi_level": {"−1.5 to 0 eV": 1.21, "−0.3 to 0 eV": 0.65, "0 to 0.3 eV": 0.46, "0 to 1.5 eV": 0.48}, "shares_at_the_fermi_level_percent": {"Pd 4d": 55, "Fe 3d": 16, "In 5p": 12, "In 5s": 3, "the rest": 15}, "states_at_the_fermi_level_per_eV_per_atom_of_its_element": {"Fe 3d": 0.97, "Pd 4d": 0.43, "In 5s": 0.092, "In 5p": 0.36}}, "ground_state": {"method": "r²SCAN", "program": "our DFT code", "energy_above_hull_meV_per_atom": 91, "magnetic_order": "antiferromagnetic", "kind_of_order_is_decided_in_this_method": false}, "notes_on_the_results": {"notes": ["Within 1.5 eV of the Fermi level the density of states, per eV and atom and averaged over about 0.1 eV, is highest (2.15) at −1.45 eV. Within 1.5 eV of the Fermi level it is lowest (0.31) at +0.40 eV.", "The remaining notes are on the crystal's structure and ground state.", "The magnetic order is undecided, since the lowest states are too close to rank with confidence."]}, "run_times": {"this_property": ["Our DFT code, r²SCAN single point with density of states (22 atoms, 135 k-points, 918-point k-mesh for the density of states, spin-polarised): 3.8 min on 16 vCPUs (Intel Xeon)."]}}